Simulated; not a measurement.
{"material": "amorphous SiO₂/largely crystalline HfO₂ with an oxide layer of 75% Mg and 25% Ge", "family": "dipole layers between amorphous silica and largely crystalline hafnia", "design": {"dopant": "Ge", "codopant": "Mg", "share": 75}, "added_cations_1e14_per_cm2": {"Ge": 1.81, "Mg": 5.44}, "method": "Learned potentials made this structure. NEP89 quenched the two films, and PET-MAD relaxed them, and then, with every mass set to 25 u, melted the middle of the stack at 5000 K, held it at 3200 K for 4.5 ps, cooled it to 1400 K in 9 ps and then to 100 K, and relaxed it. r²SCAN at 500 eV (PAW, Γ point, dipole correction) then relaxed it for up to 12 steps, towards 0.12 eV/Å. Atoms tagged 0 stayed where the potentials put them, and those tagged 2 moved as one body. The undoped stacks' and crystalline oxides' values were calculated beforehand in the DFT code, with the same PAW files. A threshold shift is the vacuum step of a blank, which is the same stack with a layer of HfO₂, less this stack's.", "check_against_measurements": "This method missed its check: for six elements, differences between mean shifts were 0.32 V off, where 0.25 was allowed and predicting no change gives 0.44. That supports a large change's direction, and not its size. The other quantities are unchecked. No measured shift was compared for Ge.", "limits": "There is no silicon channel, gate metal or fixed charge, and the layer was put at the interface by hand. The potentials have no explicit long-range electrostatics. PET-MAD's energies favour large dipoles more than r²SCAN's do, so it probably exaggerates differences between layers. The slab's free faces can set its gap. The melt's height is fixed by an assumed volume for each oxide, which the added thickness mostly repeats.", "note": "This is one small glass. Its step scatters from glass to glass by 0.6 to 1.2 V, depending on the layer, so only the mean of many is a prediction. A state's shares are as the DFT code divides it among the atoms, and another division would give other shares.", "zero_of_the_shifts": "The blank only adds HfO₂ to HfO₂, which should shift nothing, yet its vacuum step lies 0.26 ± 0.05 V from that of the stack with no layer, for an unknown cause. So the zero of these shifts is unsure by about that much, and those from the blank were mostly more negative than the measured ones.", "threshold_shift_of_all_cells_V": {"mean": -0.305, "standard_error": 0.086, "cells": 127, "mean_from_the_stack_with_no_layer": -0.042}, "r2SCAN": {"vacuum_step_hafnia_less_silica_eV": -1.068, "slab_gap_eV": 3.953, "highest_filled_state_shares": {"O": 0.94, "Si": 0.0, "Hf": 0.04, "Ge": 0.0, "Mg": 0.02}, "lowest_empty_state_shares": {"O": 0.42, "Si": 0.01, "Hf": 0.55, "Ge": 0.02, "Mg": 0.01}, "threshold_shift_V": 0.092, "largest_force_left_eV_per_angstrom": 0.111, "dopants": {"Ge": {"effective_coordination_number": 3.9, "oxygen_bond_angstrom": 1.767, "share_of_its_oxygens_on_Si": 0.0, "share_of_its_oxygens_on_Hf": 0.62}, "Mg": {"effective_coordination_number": 4.2, "oxygen_bond_angstrom": 2.018, "share_of_its_oxygens_on_Si": 0.36, "share_of_its_oxygens_on_Hf": 0.64}}, "Si_O_Si_bridges": 46, "oxygens_on_one_Si": 5, "O_O_bonds": 0}, "structure_from_the_learned_potentials": {"cell_angstrom": [10.5, 10.5, 29.0], "elements": "O O O O O O Si O Si Si Si O O O O O Si Si Si O O O O O O Si Si Si O O O Si O O O O Si O O O O Si O O O O Si Si O O Si Si O O Si O O O O O Si Si Si Si O O O Si O O O Si O O Hf O O Hf O Hf O O O Hf O Hf O O O O Hf O Hf Hf Hf Hf O O O O O O Hf O O O Hf O Hf O O O O Hf O O Hf Hf O O O Hf O O Hf O Hf O O O Hf Hf O O O Hf Hf O O O O Hf O O Ge O Mg O O Mg O O O Mg O Mg Ge O O O Mg Mg", "tags": "101110011011010001010010011000100001011110010000100011110011111001010101211122122221221112212111211211222111121122221212211221122111221221112221111111111111111111", "positions_angstrom": [[7.876, 2.389, 10.396], [5.072, 6.774, 6.776], [5.528, 6.097, 10.273], [7.973, 4.407, 11.997], [9.134, 7.868, 16.121], [7.881, 7.636, 6.438], [1.552, 8.604, 6.781], [6.127, 8.538, 10.987], [4.164, 5.249, 10.127], [4.148, 9.952, 6.613], [6.84, 9.977, 11.035], [3.151, 5.692, 11.341], [2.979, 3.093, 6.683], [3.825, 1.964, 12.5], [3.766, 5.393, 8.505], [9.77, 1.144, 8.87], [4.413, 2.364, 6.914], [8.598, 0.409, 13.324], [8.202, 1.289, 9.274], [4.545, 3.73, 10.611], [1.189, 4.68, 8.265], [5.832, 3.13, 6.606], [2.062, 9.747, 12.572], [2.469, 7.542, 7.645], [9.342, 5.638, 5.717], [0.627, 6.98, 11.772], [4.312, 0.536, 11.882], [9.357, 4.074, 6.164], [6.7, 7.83, 8.63], [0.802, 9.751, 7.644], [0.975, 6.653, 10.228], [0.252, 5.694, 9.126], [4.373, 0.968, 6.066], [9.897, 6.681, 8.125], [2.63, 5.498, 6.182], [8.022, 6.72, 10.692], [3.447, 0.871, 9.067], [5.778, 0.676, 11.143], [0.546, 10.169, 10.406], [6.182, 2.795, 12.554], [10.02, 5.859, 12.323], [7.42, 2.819, 6.886], [1.883, 1.278, 8.884], [4.422, 4.526, 13.167], [0.444, 3.66, 6.076], [4.423, 2.023, 8.503], [1.805, 4.212, 6.808], [0.62, 0.262, 8.884], [10.167, 0.095, 13.119], [3.784, 10.035, 8.206], [9.432, 7.019, 6.585], [6.34, 7.835, 7.052], [7.793, 9.955, 12.314], [9.702, 4.809, 9.996], [6.599, 7.265, 10.126], [1.719, 6.823, 12.962], [8.34, 2.939, 5.478], [7.462, 1.465, 7.819], [4.058, 6.872, 13.774], [3.432, 0.304, 10.571], [4.703, 3.285, 12.176], [8.855, 5.45, 11.213], [3.133, 5.716, 13.068], [3.541, 6.37, 7.231], [8.438, 3.956, 7.562], [7.74, 10.309, 9.747], [2.795, 9.296, 5.908], [7.648, 2.844, 11.936], [5.598, 9.187, 6.488], [8.545, 1.989, 12.949], [0.24, 7.899, 6.041], [0.601, 9.813, 11.995], [7.882, 3.11, 21.504], [4.698, 9.978, 13.056], [2.378, 6.344, 19.047], [6.831, 8.138, 19.013], [7.881, 10.111, 21.504], [4.043, 1.356, 22.001], [1.166, 1.228, 19.495], [1.377, 6.605, 23.096], [7.925, 1.358, 23.461], [10.409, 6.607, 21.702], [10.408, 3.107, 21.704], [7.907, 3.303, 19.408], [2.672, 4.856, 23.472], [1.378, 3.105, 23.097], [2.053, 5.493, 17.22], [6.118, 0.037, 18.741], [8.861, 1.343, 19.786], [7.925, 4.858, 23.459], [6.632, 3.105, 23.091], [3.961, 8.711, 19.834], [9.295, 4.856, 21.989], [2.32, 3.12, 19.389], [5.256, 4.876, 18.147], [7.922, 9.945, 19.433], [0.231, 1.356, 23.517], [3.746, 3.214, 17.887], [5.283, 1.289, 16.076], [5.485, 1.355, 23.522], [4.346, 6.769, 18.058], [3.529, 10.362, 17.709], [1.378, 10.105, 23.097], [0.231, 4.857, 23.518], [2.631, 6.609, 21.515], [6.644, 5.018, 19.604], [2.791, 3.936, 16.092], [9.13, 4.773, 19.946], [4.954, 1.511, 18.048], [10.408, 10.105, 21.705], [9.035, 10.195, 17.737], [3.454, 9.66, 15.249], [5.156, 10.106, 21.709], [6.632, 6.604, 23.09], [2.672, 1.359, 23.473], [5.484, 8.354, 23.522], [5.147, 8.597, 18.155], [9.295, 1.356, 21.989], [4.657, 4.715, 16.1], [2.63, 3.11, 21.514], [7.882, 6.61, 21.504], [8.181, 6.495, 19.279], [9.79, 5.188, 15.731], [2.673, 8.358, 23.471], [4.044, 8.355, 21.999], [1.521, 8.313, 18.855], [5.52, 10.306, 14.933], [5.485, 4.855, 23.522], [7.924, 8.357, 23.458], [0.963, 0.036, 16.87], [2.41, 10.029, 19.445], [10.302, 1.439, 18.021], [0.23, 8.354, 23.519], [5.156, 3.106, 21.709], [1.263, 4.79, 19.579], [6.632, 10.104, 23.091], [9.296, 8.356, 21.988], [2.685, 1.949, 15.554], [6.288, 2.943, 18.254], [9.162, 8.404, 19.875], [5.156, 6.605, 21.707], [4.043, 4.855, 22.0], [2.63, 10.112, 21.515], [3.819, 4.85, 19.753], [8.374, 6.256, 15.963], [3.779, 1.394, 19.832], [5.468, 5.696, 14.58], [7.327, 5.87, 17.399], [6.077, 8.996, 16.292], [8.085, 9.41, 16.169], [10.366, 8.349, 11.964], [9.151, 3.06, 17.844], [7.747, 0.128, 14.703], [0.012, 4.706, 17.669], [7.283, 6.202, 14.637], [3.194, 8.619, 13.559], [2.528, 0.338, 16.151], [2.2, 4.789, 14.215], [9.856, 6.479, 18.237], [1.198, 2.96, 17.559], [10.288, 8.313, 17.794], [0.358, 5.508, 14.191]]}, "structure_after_r2SCAN": {"cell_angstrom": [10.5, 10.5, 29.0], "elements": "O O O O O O Si O Si Si Si O O O O O Si Si Si O O O O O O Si Si Si O O O Si O O O O Si O O O O Si O O O O Si Si O O Si Si O O Si O O O O O Si Si Si Si O O O Si O O O Si O O Hf O O Hf O Hf O O O Hf O Hf O O O O Hf O Hf Hf Hf Hf O O O O O O Hf O O O Hf O Hf O O O O Hf O O Hf Hf O O O Hf O O Hf O Hf O O O Hf Hf O O O Hf Hf O O O O Hf O O Ge O Mg O O Mg O O O Mg O Mg Ge O O O Mg Mg", "tags": "101110011011010001010010011000100001011110010000100011110011111001010101211122122221221112212111211211222111121122221212211221122111221221112221111111111111111111", "positions_angstrom": [[7.878, 2.447, 10.334], [5.072, 6.774, 6.776], [5.613, 6.08, 10.24], [7.998, 4.472, 11.991], [9.392, 8.114, 16.015], [7.881, 7.636, 6.438], [1.552, 8.604, 6.781], [6.194, 8.536, 11.014], [4.237, 5.25, 10.102], [4.148, 9.952, 6.613], [6.888, 9.987, 11.04], [3.24, 5.722, 11.306], [2.979, 3.093, 6.683], [3.905, 2.01, 12.479], [3.766, 5.393, 8.505], [9.77, 1.144, 8.87], [4.413, 2.364, 6.914], [8.737, 0.496, 13.241], [8.202, 1.289, 9.274], [4.622, 3.733, 10.585], [1.189, 4.68, 8.265], [5.832, 3.13, 6.606], [2.181, 9.778, 12.561], [2.469, 7.542, 7.645], [9.342, 5.638, 5.717], [0.726, 7.013, 11.749], [4.38, 0.574, 11.861], [9.357, 4.074, 6.164], [6.7, 7.83, 8.63], [0.802, 9.751, 7.644], [1.015, 6.661, 10.196], [0.252, 5.694, 9.126], [4.373, 0.968, 6.066], [9.897, 6.681, 8.125], [2.63, 5.498, 6.182], [8.096, 6.77, 10.688], [3.447, 0.871, 9.067], [5.83, 0.695, 11.082], [0.611, 10.161, 10.394], [6.275, 2.775, 12.536], [10.116, 5.896, 12.311], [7.42, 2.819, 6.886], [1.883, 1.278, 8.884], [4.606, 4.605, 13.102], [0.444, 3.66, 6.076], [4.423, 2.023, 8.503], [1.805, 4.212, 6.808], [0.62, 0.262, 8.884], [10.296, 0.159, 13.072], [3.784, 10.035, 8.206], [9.432, 7.019, 6.585], [6.34, 7.835, 7.052], [7.885, 10.018, 12.287], [9.724, 4.818, 10.016], [6.656, 7.275, 10.131], [1.841, 6.861, 12.92], [8.34, 2.939, 5.478], [7.462, 1.465, 7.819], [4.221, 6.96, 13.686], [3.471, 0.331, 10.571], [4.807, 3.314, 12.157], [8.918, 5.505, 11.238], [3.3, 5.783, 13.02], [3.541, 6.37, 7.231], [8.438, 3.956, 7.562], [7.775, 10.302, 9.738], [2.795, 9.296, 5.908], [7.721, 2.901, 11.879], [5.598, 9.187, 6.488], [8.706, 2.058, 12.808], [0.24, 7.899, 6.041], [0.719, 9.838, 11.985], [8.313, 3.376, 21.408], [4.836, 10.032, 13.019], [2.78, 6.596, 18.958], [7.204, 8.387, 18.954], [8.312, 10.377, 21.409], [4.474, 1.622, 21.905], [1.548, 1.48, 19.406], [1.809, 6.871, 23.0], [8.356, 1.624, 23.365], [10.841, 6.873, 21.606], [10.84, 3.373, 21.608], [8.282, 3.566, 19.318], [3.103, 5.122, 23.376], [1.809, 3.371, 23.001], [2.395, 5.75, 17.134], [6.489, 0.27, 18.629], [9.267, 1.599, 19.694], [8.356, 5.124, 23.364], [7.063, 3.371, 22.995], [4.335, 8.956, 19.754], [9.726, 5.122, 21.893], [2.708, 3.369, 19.325], [5.646, 5.114, 18.043], [8.287, 10.202, 19.352], [0.663, 1.622, 23.421], [4.105, 3.434, 17.808], [5.578, 1.448, 15.98], [5.916, 1.621, 23.426], [4.71, 7.0, 17.976], [3.846, 10.638, 17.645], [1.809, 10.371, 23.001], [0.662, 5.123, 23.422], [3.062, 6.875, 21.419], [7.034, 5.263, 19.516], [3.098, 4.136, 16.066], [9.526, 5.027, 19.835], [5.327, 1.751, 17.954], [10.839, 10.371, 21.61], [9.344, 10.465, 17.636], [3.678, 9.811, 15.23], [5.587, 10.372, 21.613], [7.063, 6.87, 22.994], [3.104, 1.625, 23.378], [5.916, 8.62, 23.426], [5.52, 8.815, 18.103], [9.726, 1.622, 21.893], [4.967, 4.923, 16.019], [3.061, 3.376, 21.418], [8.314, 6.876, 21.408], [8.555, 6.757, 19.188], [10.03, 5.411, 15.684], [3.104, 8.624, 23.375], [4.475, 8.621, 21.904], [1.906, 8.56, 18.753], [5.732, 10.441, 14.864], [5.916, 5.121, 23.426], [8.355, 8.623, 23.363], [1.249, 0.26, 16.81], [2.773, 10.277, 19.381], [10.647, 1.695, 17.953], [0.662, 8.62, 23.423], [5.587, 3.372, 21.613], [1.667, 5.049, 19.512], [7.063, 10.37, 22.995], [9.727, 8.622, 21.893], [2.988, 2.145, 15.492], [6.66, 3.183, 18.162], [9.548, 8.679, 19.776], [5.588, 6.871, 21.612], [4.474, 5.121, 21.905], [3.061, 10.378, 21.419], [4.222, 5.09, 19.66], [8.633, 6.504, 15.849], [4.184, 1.64, 19.749], [5.726, 5.858, 14.463], [7.624, 6.14, 17.31], [6.344, 9.168, 16.219], [8.338, 9.652, 16.125], [10.477, 8.38, 11.985], [9.506, 3.311, 17.748], [7.916, 0.301, 14.634], [0.359, 4.983, 17.614], [7.54, 6.409, 14.518], [3.344, 8.709, 13.586], [2.828, 0.551, 16.12], [2.409, 4.871, 14.176], [10.201, 6.76, 18.125], [1.559, 3.23, 17.488], [10.649, 8.583, 17.668], [0.577, 5.598, 14.135]]}, "run_times": ["melt and quench of 2 cells with the learned potential PET-MAD, 64 runs (162 atoms): 1,965 to 5,062 s each on 4 vCPUs (AMD EPYC, Intel Xeon).", "r²SCAN relaxation, 128 runs (162 atoms): 95 to 1,274 s each on 16 vCPUs (AMD EPYC, Intel Xeon).", "HSE06 single point, 3 runs (162 atoms): 422 to 584 s each on 16 vCPUs (AMD EPYC)."]}